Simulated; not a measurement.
{"formula": "C6H4N6O8Pb3", "space_group": "C2/c", "property": "refractive index and optical absorption", "method": {"name": "r²SCAN+rVV10 by independent particles, moved to HSE06's gap, without excitons, local fields, phonons or spin–orbit coupling", "program": "dft", "known_error": "In our tests on 54 crystals with direct gaps over 1.2 eV, it missed the refractive index measured below the gap by 3% on average, while Abbe numbers were about a quarter too high, and absorption near the edge was often only half the measured."}, "notes": ["Local fields, which are strong in a molecule or a molecular ion, would lower the index most along its bonds, and can halve the birefringence, though they hardly changed a carbonate's. If p, d or f levels of Pb form a band edge, spin–orbit coupling mixes them, which can brighten a weak or forbidden transition, though not one that parity forbids, and can shrink the spread between polarisations.", "The onsets share the error of HSE06's gap. In our tests on 56 compounds of Tl, Pb or Bi, HSE06 without spin–orbit coupling missed the measured gap by 0.5 eV on average, and was usually too wide.", "Coordinates of k are in the reciprocal axes of the conventional cell.", "The remaining notes are on the crystal's structure and ground state.", "The gap in r²SCAN+rVV10 is typically 20 to 30% too narrow, by our tests.", "With spin–orbit coupling a gap in r²SCAN+rVV10 is usually too narrow, so it needn't be nearer the real one than the gap without."], "caution": "Some of these results are doubtful; see the notes after them.", "structure": {"cell": {"a": 16.641, "b": 6.478, "c": 12.402, "beta": 117.24}, "sites": [["Pb", "4e", 0, 0.2092, 0.25], ["Pb", "8f", 0.0625, 0.293, 0.6114], ["C", "8f", 0.1706, 0.0042, 0.9648], ["C", "8f", 0.167, 0.4961, 0.9409], ["C", "8f", 0.2467, 0.1022, 0.3577], ["O", "8f", 0.0413, 0.3465, 0.0955], ["O", "8f", 0.1003, 0.0255, 0.9772], ["O", "8f", 0.0936, 0.4634, 0.8472], ["O", "8f", 0.2468, 0.1816, 0.2651], ["N", "8f", 0.1679, 0.0585, 0.36], ["N", "8f", 0.1709, 0.4299, 0.544], ["N", "8f", 0.2531, 0.0419, 0.0625], ["H", "8f", 0.0972, 0.2781, 0.1096], ["H", "8f", 0.2539, 0.0854, 0.143]], "relaxed_in": "r²SCAN+rVV10", "starting_structure": "a measured one from the Crystallography Open Database"}, "values": {"refractive_index_at_long_wavelengths": 1.97, "electronic_permittivity": 3.89, "refractive_index_at_589_nm": 2.02, "refractive_index_at_589_nm_by_polarisation": {"along b": 1.84, "perpendicular to the ab plane": 2.09, "along a": 2.12}, "birefringence_at_long_wavelengths": 0.261, "birefringence_at_589_nm": 0.284, "abbe_number": 28, "onset_of_direct_absorption_at_1_per_μm_eV": 4.84, "onset_above_band_gap_eV": 0.16, "onset_of_direct_absorption_at_10_per_μm_eV": 5.17, "direct_absorption_at_589_nm_per_μm": 0, "efficiency_of_an_ideal_solar_cell_0.5_μm_thick_by_direct_absorption_percent": 0.0}, "ground_state": {"method": "r²SCAN+rVV10", "program": "dft", "energy_above_hull_meV_per_atom": 9, "magnetic_order": "none"}, "notes_on_the_results": {"notes": ["Every transition is moved up by 0.86 eV, which makes the least direct gap 4.68 eV, as in HSE06. That is also its band gap.", "The transition across r²SCAN+rVV10's least direct gap, at the zone-boundary point k = (1, 0, 0), is forbidden or nearly so: its Kane energy 2|p|²/m is under 0.01 eV. The first transition at that point whose mean Kane energy is 1 eV or more lies 0.50 eV higher.", "Some polarisation reaches 1 per μm at 4.79 eV, and at 4.92 eV all of them do, a spread of 0.13 eV. The first polarisation lies along b and the last perpendicular to the bc plane, 90° apart.", "Up to 12 eV, the mean ε₂, smoothed by 0.1 eV, has a peak of 8.1 at 6.5 eV.", "Spin–orbit coupling, which is left out, narrows the least direct gap by 0.27 eV, and may move the onsets by as much.", "The remaining notes are on the crystal's structure and ground state.", "The ground state's band edges weren't searched for again with spin–orbit coupling, so its gap with that may be too wide."]}, "run_times": {"this_property": ["HSE06 single point with band energies (54 atoms, 12 k-points, bands at 4 k-points): 40 s on 16 vCPUs (AMD EPYC).", "r²SCAN+rVV10 single point with independent-particle optics (54 atoms, 30 k-points, 286 bands, k·p interpolation between the k-points): 46 s on 16 vCPUs (AMD EPYC).", "r²SCAN+rVV10 single point with independent-particle optics (54 atoms, 30 k-points, 1 k-point for the optics, 85 empty bands): 35 s on 16 vCPUs (AMD EPYC).", "Together these used 32 vCPU-minutes."]}}